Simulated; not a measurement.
{"formula": "K2Ni(CO3)(PO4)", "space_group": "P2_1/m", "property": "magnetic ground state among collinear orders", "method": {"name": "r²SCAN+U (U = 2.4 eV on Ni)", "program": "dft", "known_error": "On oxides and halides with a U in our tests, it told rightly whether a magnet has a net moment or is an antiferromagnet in 158 of 184, missed measured ordered moments by 0.3 μB on average, and gave an order to 10 of 11 that really have none. Its competing phases and elements may have used any of our builds. Put on one zero, their energies agreed within 0.13 meV per atom in nine of ten, but about one magnetic run in fifty ended in another state."}, "notes": ["The moments are spins alone, and a site's is that within a sphere whose radius is about 0.4 of its atom's shortest bond.", "A label such as O1 counts that element's sites, in the structure's order.", "In our tests on oxides, the gap in r²SCAN with a U missed measured ones by 0.5 eV on average, and was about as often too wide as too narrow."], "caution": "Some of these results are doubtful; see the notes after them.", "structure": {"cell": {"a": 5.317, "b": 6.919, "c": 9.46, "beta": 91.72}, "sites": [["K", "4f", 0.2542, 0.0312, 0.2456], ["Ni", "2e", 0.2199, 0.25, 0.8588], ["C", "2e", 0.2628, 0.25, 0.6087], ["P", "2e", 0.7226, 0.25, 0.0708], ["O", "2e", 0.0501, 0.25, 0.6726], ["O", "2e", 0.2858, 0.25, 0.4798], ["O", "2e", 0.4363, 0.25, 0.0239], ["O", "2e", 0.4499, 0.25, 0.7008], ["O", "2e", 0.8828, 0.25, 0.9371], ["O", "4f", 0.2288, 0.5675, 0.8401]], "relaxed_in": "r²SCAN+U (U = 2.4 eV on Ni)", "starting_structure": "a calculated one from the Materials Project"}, "values": {"magnetic_order": "antiferromagnetic", "kind_of_order_is_decided_in_this_method": true, "net_moment_μB_per_formula_unit": 0.0, "site_moments_μB": {"Ni": [1.3, -1.3], "O1": [0.09, -0.09], "O2": [0.06, -0.06], "O3": [0.05, -0.05], "O4": [0.09, -0.09], "O6": [0.03, -0.03]}, "list_of_orders": [{"order": "the ground state's order (spins opposed in half of the Ni–Ni pairs at 4.99 Å, half at 5.24 Å, none at 5.32 Å and half at 7.91 Å)", "energy_meV_per_magnetic_atom": -6.5}, {"order": "spins opposed in half of the Ni–Ni pairs at 4.99 Å, half at 5.24 Å, all at 5.32 Å and half at 7.91 Å", "energy_meV_per_magnetic_atom": -2.7}, {"order": "spins opposed in all of the Ni–Ni pairs at 4.99 Å, all at 5.24 Å, none at 5.32 Å and all at 7.91 Å", "energy_meV_per_magnetic_atom": -1.2}, {"order": "spins opposed in all of the Ni–Ni pairs at 4.99 Å, all at 5.24 Å, none at 5.32 Å and none at 7.91 Å", "energy_meV_per_magnetic_atom": -1.2}, {"order": "parallel spins", "energy_meV_per_magnetic_atom": 0}]}, "ground_state": {"method": "r²SCAN+U", "program": "dft", "energy_above_hull_meV_per_atom": 62}, "notes_on_the_results": {"notes": ["By their coarse meshes of k-points, the list's energies can be several meV off.", "Spins are opposed in half of the Ni–Ni pairs at 4.99 Å and in half at 5.24 Å. The spins form alternating (012) layers, 3.9 Å apart.", "This is the lowest state found from 11 collinear starts. The list's distances and energies, per Ni, are from rougher runs with fewer k-points, on the structure relaxed from parallel spins. With the full k-points, and relaxed only where that promised a gain, this state lies 6.5 meV per Ni below parallel spins. Relaxing this order promised next to no gain, so its structure is the one to which the parallel start relaxed. The list leaves out further states, from 0.0 up.", "The electrons with a U may settle in several states, and this is the lowest that a search found in this cell."]}}